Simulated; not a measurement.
{"formula": "La4SbTe3", "space_group": "Cmmm", "property": "Bader charges", "method": {"name": "r²SCAN+rVV10, with Bader's analysis of the density", "program": "our DFT code", "known_error": "In our tests on over 100 crystals, our DFT code's and VASP's mean charges of an element differed by 0.01 e in the median, and by about 0.3 e at most, in perchlorates, where our DFT code's match a calculation with all the electrons."}, "notes": ["A Bader charge is not an oxidation state: in a salt it's usually smaller, and in an alloy it also counts how the atoms share the space.", "Our own script averages the atoms' charges, and gives any maximum of the density on a bond between two like atoms of a non-metal or metalloid to those atoms.", "Electrons between the atoms, as in an electride, count as an atom's unless the density has a maximum there.", "The values leave out spin–orbit coupling."], "structure": {"cell": {"a": 9.162, "b": 12.958, "c": 4.582}, "sites": [["La", "4g", 0.2555, 0, 0], ["La", "4j", 0, 0.253, 0.5], ["Sb", "2c", 0.5, 0, 0.5], ["Te", "2d", 0, 0, 0.5], ["Te", "4e", 0.25, 0.25, 0]], "relaxed_in": "r²SCAN+rVV10", "starting_structure": "a calculated one from the Alexandria database"}, "values": {"mean_charges_e": {"La": 1.52, "Sb": -1.75, "Te": -1.45}, "mean_basin_volumes_Å3": {"La": 24.7, "Sb": 44.0, "Te": 43.1}}, "ground_state": {"method": "r²SCAN+rVV10", "program": "our DFT code", "energy_above_hull_meV_per_atom": 0, "magnetic_order": "none"}, "run_times": {"this_property": ["Our DFT code, r²SCAN+rVV10 single point with Bader charges (8 atoms, 336 k-points): 10 s on 16 vCPUs (AMD EPYC)."]}}